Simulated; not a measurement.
{"formula": "Sr2RuGa6", "space_group": "P-3m1", "property": "electric field gradients and quadrupole couplings", "method": {"name": "r²SCAN", "program": "dft", "known_error": "In our tests on 74 crystals, 83 quadrupole couplings of various elements lay typically 10% from the measured ones, and within 25% four times in five, though small ones can be far off."}, "notes": ["The gradients are for atoms at rest. Vzz is the tensor's principal value of largest size. A coupling is the size of eQVzz/h, for the isotope's tabulated quadrupole moment Q (Stone, IAEA, INDC(NDS)-0833, 2021)."], "caution": "Some of these results are doubtful; see the notes after them.", "values": {"sites": {"Sr": {"Vzz_1e21_V_per_m2": 2.58, "asymmetry": 0.0, "isotope": "87Sr", "quadrupole_coupling_size_MHz": 19.0, "highest_NQR_line_MHz": 3.17}, "Ru": {"Vzz_1e21_V_per_m2": -0.62, "asymmetry": 0.0, "isotope": "101Ru", "quadrupole_coupling_size_MHz": 6.93, "highest_NQR_line_MHz": 2.08}, "Ga": {"Vzz_1e21_V_per_m2": -8.91, "asymmetry": 0.12, "Vzz_axis": "at 31° to its shortest bond (to Ru)", "isotope": "69Ga", "quadrupole_coupling_size_MHz": 36.8, "highest_NQR_line_MHz": 18.5}}}, "structure": {"cell": {"a": 6.019, "c": 5.84}, "sites": [["Sr", "2d", "1/3", "2/3", 0.1586], ["Ru", "1a", 0, 0, 0], ["Ga", "6i", 0.1655, 0.8345, 0.6753]], "relaxed_in": "r²SCAN", "starting_structure": "a calculated one from the Alexandria database"}, "ground_state": {"method": "r²SCAN", "program": "dft", "energy_above_hull_meV_per_atom": 147, "magnetic_order": "none"}, "notes_on_the_results": {"notes": ["Among the atoms of Ga, Vzz lies along 3 different directions.", "By Löwdin's projections, Ga's p orbital along the axis of Vzz holds 0.77 electrons, and the two across it 0.61 each on average. These counts move charge from anions to cations, so they compare only between sites with like neighbours, and to about 0.03 electron. In our tests an imbalance of under 0.2 electron followed the gradient poorly.", "At Sr and Ru, a coarser mesh of k-points may change the gradient by up to a quarter, or by 0.04 × 10²¹ V/m² where it is small."]}, "run_times": {"this_property": ["r²SCAN single point with electric field gradients, 2 runs (9 atoms): 7 s (1,188 k-points) and 26 s (2,688 k-points) on 16 vCPUs.", "r²SCAN single point (9 atoms, 576 k-points): 31 s on 4 vCPUs (Intel Xeon).", "Together these used 11 vCPU-minutes."]}}